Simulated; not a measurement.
{"formula": "Tl2BiAuBr6", "space_group": "P1", "property": "band gap", "method": {"name": "HSE06, without phonons or spin–orbit coupling, but for the values that name the coupling", "program": "dft", "known_error": "In our tests on ten halides of Tl or Pb, HSE06 without spin–orbit coupling missed the measured gap by 0.3 eV on average, either way."}, "notes": ["HSE06's band edges were sought on its k-mesh, at points where the ground state's bands lie at or near their edges, and where its own levels pointed to a narrower gap. So a place that symmetry doesn't fix is usually taken from those bands, and is only rough.", "The change that spin–orbit coupling makes to the gap is from HSE06 made self-consistent with it.", "In our tests on five halides of Tl or Pb, HSE06's gap with the coupling was 0.4 to 1.0 eV narrower than the measured one.", "Coordinates of k are in the reciprocal axes of the conventional cell."], "caution": "The crystal's structure or ground state is in some doubt; see the notes after the results.", "structure": {"cell": {"a": 7.751, "b": 7.487, "c": 7.828, "alpha": 119.29, "beta": 117.23, "gamma": 91.44}, "sites": [["Tl", "1a", 0, 0, 0], ["Tl", "1a", 0.4019, 0.3416, 0.8602], ["Bi", "1a", 0.7355, 0.1741, 0.4301], ["Au", "1a", 0.2146, 0.4779, 0.1842], ["Br", "1a", 0.068, 0.4297, 0.5008], ["Br", "1a", 0.386, 0.9798, 0.3931], ["Br", "1a", 0.5419, 0.9396, 0.9551], ["Br", "1a", 0.5661, 0.5341, 0.4535], ["Br", "1a", 0.8773, 0.4753, 0.9404], ["Br", "1a", 0.973, 0.9272, 0.5246]], "relaxed_in": "r²SCAN+rVV10", "starting_structure": "a calculated one from the Alexandria database"}, "values": {"band_gap_eV": 3.11, "gap_type": "indirect", "valence_top_at": "near k = (0.4, −0.36, 0.29)", "conduction_bottom_at": "zone-boundary point k = (0, 0.5, 0)", "least_direct_gap_eV": 3.2, "least_direct_gap_at": "zone-boundary point k = (0.5, 0.5, −0.5)", "band_gap_with_spin_orbit_eV": 2.64, "least_direct_gap_with_spin_orbit_eV": 2.92}, "ground_state": {"method": "r²SCAN+rVV10", "program": "dft", "energy_above_hull_meV_per_atom": 57, "band_gap_eV": 2.58, "band_gap_with_spin_orbit_eV": 2.19, "magnetic_order": "none"}, "notes_on_the_results": {"notes": ["The remaining notes are on the crystal's structure and ground state.", "The crystal's relaxation moved far from the starting structure.", "The crystal's strongest bonds, judged by their lengths, formed layers before its relaxation, and now form a three-dimensional network."]}, "run_times": {"this_property": ["HSE06 single point with band energies, 2 runs (10 atoms): 24 s (12 k-points, bands at 5 k-points) and 35 s (3×3×3 k-mesh, bands at 8 k-points) on 16 vCPUs (Intel Xeon).", "HSE06+SOC single point with band energies (10 atoms, 12 k-points, bands at 5 k-points): 3.5 min on 16 vCPUs (Intel Xeon).", "Together these used 72 vCPU-minutes."]}}